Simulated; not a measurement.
{"formula": "VFe2Ru", "space_group": "F-43m", "property": "orbital make-up of the electronic states", "method": {"name": "r²SCAN, with Löwdin's projections of the states", "program": "our DFT code", "known_error": "In our tests on 61 crystals, our DFT code and VASP agreed within 0.05 eV on a centre and 1 point on a share nine times in ten, but another choice of orbitals often changes a share by 10 to 60% of itself, and typically moves a centre by 0.1 eV, or by 0.3 for an early metal's d and 0.7 for a metal's p."}, "notes": ["Our DFT code projects the states on free atoms' orbitals, made orthogonal by Löwdin's method, and our own script averages over energy, so counts and shares are approximate.", "A shell's centre is the mean energy of the middle 80% of its filled states, over all its element's atoms, and its marks are the means around their 10% and 90% points. Its count includes its share of the bonds, so a formally empty shell has one too.", "Energies are from the Fermi level, and states are counted down to −12 eV, or −17 for V 3d. A shell may have gaps between its marks, so its centre is a mean and needn't be a level. Weight in a distant band can pull a mark far out, and the centre too.", "Densities of states are of both spins, and are converged to about 5%, except beside narrow peaks and in dips. Those at the Fermi level are averaged over about 0.1 eV, so beside a steep edge they take in its tail.", "The rest of the states lies in shells that aren't named, such as most elements' outer s, or in no orbital, as between the atoms. Most metals' empty p shells aren't projected on, so their neighbours' counts and shares take in part of that weight.", "The remaining notes are on the crystal's structure and ground state.", "r²SCAN puts the magnetic metals Cr, Fe and Co too low in energy beside many of their compounds, so one that has been made can seem unstable, most of all where that element is among its competing phases.", "r²SCAN can give a metal moments that are too large, or that the real one lacks, and can choose the wrong order."], "caution": "The crystal's structure or ground state is in some doubt; see the notes after the results.", "structure": {"cell": {"a": 5.872}, "sites": [["V", "4a", 0, 0, 0], ["Fe", "4b", 0.5, 0.5, 0.5], ["Fe", "4c", 0.25, 0.25, 0.25], ["Ru", "4d", 0.75, 0.75, 0.75]], "relaxed_in": "r²SCAN", "starting_structure": "a calculated one from the Open Quantum Materials Database"}, "values": {"filled_shells": {"V 3d": {"electrons_per_atom": 3.8, "centre_eV": -2.58, "lower_mark_eV": -4.8, "upper_mark_eV": -0.8}, "Fe 3d": {"electrons_per_atom": 6.7, "centre_eV": -2.89, "lower_mark_eV": -4.9, "upper_mark_eV": -1.0}, "Ru 4d": {"electrons_per_atom": 7.4, "centre_eV": -3.21, "lower_mark_eV": -5.1, "upper_mark_eV": -1.2}}, "states_at_the_fermi_level_per_eV_per_atom": 0.36, "mean_states_per_eV_per_atom_in_ranges_from_the_fermi_level": {"−1.5 to 0 eV": 1.02, "−0.3 to 0 eV": 0.34, "0 to 0.3 eV": 0.53, "0 to 1.5 eV": 1.09}, "shares_at_the_fermi_level_percent": {"Fe 3d": 43, "V 3d": 28, "Ru 4d": 13, "the rest": 16}, "states_at_the_fermi_level_per_eV_per_atom_of_its_element": {"V 3d": 0.4, "Fe 3d": 0.31, "Ru 4d": 0.19}}, "ground_state": {"method": "r²SCAN", "program": "our DFT code", "energy_above_hull_meV_per_atom": 36, "magnetic_order": "ferrimagnetic"}, "notes_on_the_results": {"notes": ["Within 1.5 eV of the Fermi level the density of states, per eV and atom and averaged over about 0.1 eV, is highest (2.06) at −1.35 eV. It stays above half of that from −1.58 to −0.78 eV, which reaches beyond those 1.5 eV. Within 1.5 eV of the Fermi level it is lowest (0.33) at −0.25 eV.", "The remaining notes are on the crystal's structure and ground state.", "The ground state leaves out spin–orbit coupling, which is strong on Ru, and can change or remove the moments, and with them the order and any gap."]}, "run_times": {"this_property": ["Our DFT code, r²SCAN single point with density of states (4 atoms, 11×11×11 k-mesh, 19×19×19 k-mesh for the density of states, spin-polarised): 53 s on 4 vCPUs (AMD EPYC)."]}}